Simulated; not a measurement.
{"formula": "C12H16Cl2O2", "space_group": "P2_1/c", "property": "relaxed structure and formation energy", "method": {"name": "r²SCAN+rVV10", "program": "dft", "known_error": "On molecular and organic crystals with hydrogen in our tests, none with a Hubbard U, it put 14 formation energies 0.1 eV per atom below their measured enthalpies, and made volumes 5% too small, on average. Its competing phases and elements may have used any of our builds. Put on one zero, their energies agreed within 0.13 meV per atom in nine of ten, but about one magnetic run in fifty ended in another state."}, "notes": ["A learned potential took the relaxation's first steps, and DFT finished it. No distortion of lower symmetry was looked for, except any that an order of spins or orbitals brings, so the crystal may be unstable against one.", "The hull is built from a list of measured and predicted phases of these elements, in the same method. Most of those were relaxed by a learned potential and then loosely by DFT, which in a few left the potential's cell as it was.", "The formation energy leaves out zero-point energy, which matters with so much hydrogen.", "The cohesive energy is relative to free atoms, and not to free molecules.", "An organic compound can lie far above the hull and still keep, since its bonds change only over high barriers.", "The groups are judged by their atoms' distances, and leave out bonds to metals.", "A label such as C1 counts that element's sites, in the structure's order.", "The formation energy is relative to graphite, H₂ molecules, O₂ molecules and Cl₂ molecules.", "Our list of phases has no other structure of this formula, so none was compared.", "In a crystal of molecules, the gap in r²SCAN+rVV10 was typically 35 to 45% narrower than by G₀W₀ in our tests."], "values": {"formation_energy_eV_per_atom": -0.229, "energy_above_hull_meV_per_atom": 174, "cohesive_energy_eV_per_atom": 4.55, "band_gap_eV": 3.62, "gap_is_direct": false, "least_direct_gap_eV": 3.64, "density_g_per_cm3": 1.45, "volume_Å3_per_atom": 9.4, "magnetic_order": "none", "covalent_groups_of_non_metals_per_formula_unit": {"C12H16Cl2O2": 1}, "dimensions_of_bonding": 0, "is_polar": false, "nearest_neighbours_Å": {"C–H": 1.08, "C–O": 1.36, "C–Cl": 1.82}, "neighbours": {"C1": "2 H at 1.09 and 1.10 Å (108° apart), 1 O at 1.43 Å and 1 C at 1.51 Å (O–C–C 108°)", "C2": "2 H at 1.09 Å (110° apart), 1 C at 1.51 Å and 1 Cl at 1.82 Å (C–C–Cl 111°)", "C3": "2 H at 1.09 and 1.10 Å (107° apart) and 2 C at 1.51 Å (C–C–C 114°)", "C4 and C6": "1 H at 1.08 Å and 2 C at 1.39 to 1.40 Å (C–C–C 119 to 121°)", "C5": "1 O at 1.36 Å and 2 C at 1.39 and 1.40 Å", "H1, H2, H3, H4, H5, H6, H7 and H8": "1 C at 1.08 to 1.10 Å", "O": "2 C at 1.36 and 1.43 Å (117° apart)", "Cl": "1 C at 1.82 Å"}, "lowest_mixture_of_other_formulas": [{"formula": "CH4", "space_group": "I-43m", "share_of_atoms": 0.391, "formation_energy_eV_per_atom": -0.258, "structure_is_from": "the Materials Project"}, {"formula": "(H3O)Cl", "space_group": "R3m", "share_of_atoms": 0.312, "formation_energy_eV_per_atom": -0.969, "structure_is_from": "the Materials Project"}, {"formula": "C", "share_of_atoms": 0.297}], "energy_above_that_mixture_meV_per_atom": 174}, "structure": {"cell": {"a": 4.908, "b": 8.159, "c": 15.073, "beta": 94.56}, "sites": [["C", "4e", 0.0113, 0.2036, 0.4369], ["C", "4e", 0.0249, 0.5498, 0.2096], ["C", "4e", 0.1606, 0.1218, 0.3652], ["C", "4e", 0.3143, 0.6101, 0.4574], ["C", "4e", 0.3252, 0.591, 0.5498], ["C", "4e", 0.4892, 0.519, 0.4087], ["H", "4e", 0.0868, -0.0043, 0.2382], ["H", "4e", 0.1119, 0.6147, 0.0291], ["H", "4e", 0.1571, 0.2396, 0.9864], ["H", "4e", 0.1687, 0.6407, 0.2381], ["H", "4e", 0.1697, 0.6927, 0.4228], ["H", "4e", 0.2911, 0.2118, 0.3353], ["H", "4e", 0.296, 0.0276, 0.3957], ["H", "4e", 0.4821, 0.5309, 0.3369], ["O", "4e", 0.1655, 0.6748, 0.6042], ["Cl", "4e", 0.2327, 0.1155, 0.67]], "relaxed_in": "r²SCAN+rVV10", "before_relaxation": {"source": "a measured one from the Crystallography Open Database", "space_group": "P2_1/c", "cell": {"a": 4.981, "b": 8.32, "c": 15.273, "beta": 93.16}, "sites": [["C", "4e", 0.0045, 0.2058, 0.435], ["C", "4e", 0.0331, 0.5517, 0.2086], ["C", "4e", 0.1508, 0.1261, 0.3626], ["C", "4e", 0.3213, 0.609, 0.4587], ["C", "4e", 0.3281, 0.5904, 0.5496], ["C", "4e", 0.4937, 0.5186, 0.41], ["H", "4e", 0.0759, 0.0113, 0.2438], ["H", "4e", 0.1027, 0.6255, 0.0342], ["H", "4e", 0.1349, 0.2444, 0.9782], ["H", "4e", 0.1569, 0.6349, 0.2337], ["H", "4e", 0.1997, 0.6829, 0.4304], ["H", "4e", 0.2664, 0.207, 0.3356], ["H", "4e", 0.2697, 0.0413, 0.3886], ["H", "4e", 0.4898, 0.5314, 0.3481], ["O", "4e", 0.1684, 0.6736, 0.6047], ["Cl", "4e", 0.2269, 0.1122, 0.6662]]}}, "measured": ["Measured at 113 K: a = 4.981 Å, b = 8.320 Å, c = 15.273 Å and β = 93.16° (Wang, Acta Crystallographica E, 2011; COD 2228647). The relaxed volume is 4.8% smaller. In the measured cell, the relaxed fractional coordinates put every atom but H within 0.08 Å of its measured place, and every H within 0.21 Å. A measured place of H is often rough, above all where it was found with X-rays, which hardly see H and put it too near the atom that it is bonded to."], "notes_on_the_results": {"notes": ["The strongest bonds, judged by their lengths, form separate C₁₂H₁₆O₂Cl₂ groups, and the shortest contact between those is H–H at 2.24 Å. Between atoms other than H it is C–O at 3.39 Å.", "No moments survive from a start with parallel spins.", "The band gap is indirect, from the zone-boundary point k = (0.5, 0, 0) to the zone-boundary point k = (0, 0.5, 0.5). The least direct gap lies at the zone-boundary point k = (0.5, 0, 0). Here k is in the reciprocal axes of the conventional cell."]}, "run_times": {"relaxation_and_ground_state": ["The learned potential PET-MAD, first guess at the structure, which DFT may not use (64 atoms): 36 s on 4 vCPUs (AMD EPYC).", "r²SCAN+rVV10 single point (64 atoms, 16 k-points, spin-polarised): 14 s on 16 vCPUs (AMD EPYC).", "r²SCAN+rVV10 relaxation, 2 runs (64 atoms): 21 s (72 k-points, 2 steps) and 23 s (16 k-points, 13 steps) on 16 vCPUs (AMD EPYC).", "r²SCAN+rVV10 single point with band energies, 2 runs (64 atoms, 16 k-points): 10 s (bands at 31 k-points) and 22 s (bands at 67 k-points) on 16 vCPUs (AMD EPYC).", "Together these used 26 vCPU-minutes."]}}